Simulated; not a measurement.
{"formula": "WIr", "space_group": "Pmma", "property": "electron–phonon coupling and superconductivity", "method": {"name": "Harmonic phonons and their coupling to the electrons by linear response in PBEsol, with spin–orbit coupling, and then the isotropic Eliashberg equations, with an assumed μ* of 0.13, the conventional value (arXiv:cond-mat/9604124), which we take at the phonons' root mean square energy", "program": "dft", "known_error": "In our tests on 11 heavy superconductors it gave 0.4 to 3.4 times the measured transition temperatures, and typically 0.8 times."}, "notes": ["The mesh of phonons stands for a supercell 11 Å wide. The electrons' smearing of 0.4 eV, with which the phonons were calculated, can hide a weak charge-density wave. For the sums over the Fermi surface, the phonons and their coupling were interpolated onto a much denser mesh.", "Our own script gets the gap at 0 K, which is Δ and not 2Δ, from the isotropic transition by Mitrović's fit, the coherence length from that gap, and the penetration depth from λ and the plasma energy, as means over directions for a crystal without defects.", "It's in PBEsol since the DFT code's linear response in r²SCAN doesn't take spin–orbit coupling."], "caution": "Some of these results are doubtful; see the notes after them.", "values": {"electron_phonon_coupling_lambda": 0.41, "lambda_by_the_element_that_moves": {"W": 0.22, "Ir": 0.19}, "three_lowest_branches_share_of_lambda_percent": 30, "most_strongly_coupled_share_of_the_zone_that_gives_half_of_lambda_percent": 41, "superconducting_temperature_K": 0.41, "superconducting_temperature_at_other_mu_star_K": {"0.10": 0.93, "0.16": 0.14}, "superconducting_temperature_anisotropic_K": 0.54, "superconducting_temperature_by_mcmillans_formula_K": 0.45, "superconducting_temperature_by_allen_and_dynes_formula_K": 0.46, "superconducting_gap_meV": 0.062, "london_penetration_depth_nm": 39, "coherence_length_nm": 1400, "sommerfeld_coefficient_with_phonon_enhancement_mJ_per_K2_per_mol_of_formula_units": 4.0, "states_of_both_spins_at_fermi_level_per_eV_per_atom": 0.6, "plasma_energy_eV": 6.0, "root_mean_square_fermi_speed_1e6_m_per_s": 0.58, "coupling_weighted_logarithmic_mean_phonon_energy_meV": 18, "coupling_weighted_root_mean_square_phonon_energy_meV": 19, "lambda_times_mean_square_phonon_energy_meV2": 140, "phonon_energy_below_which_half_of_lambda_lies_meV": 18, "highest_phonon_energy_meV": 27}, "structure": {"cell": {"a": 4.456, "b": 2.766, "c": 4.827}, "sites": [["W", "2e", 0.25, 0, 0.1724], ["Ir", "2f", 0.25, 0.5, 0.6768]], "relaxed_in": "r²SCAN", "starting_structure": "a measured one from the Crystallography Open Database"}, "ground_state": {"method": "r²SCAN", "program": "dft", "energy_above_hull_meV_per_atom": 0, "magnetic_order": "none"}, "notes_on_the_results": {"notes": ["The values aren't for the structure given, but for the one to which it relaxes again in PBEsol without spin–orbit coupling, where its volume is 1.1% smaller.", "The anisotropic transition temperature is from equations that let the gap vary over the Fermi surface, and follow the density of states away from the Fermi level. At a quarter of that temperature, the middle 90% of the states at the Fermi level have gaps of 0.049 to 0.105 meV, a spread of 74% of their mean. With a transition under 1 K, that spread is unsure, and isn't among the values.", "With an eighth of the points on the mesh for the Fermi surface, λ comes out 3% lower, and the transition within 0.1 K. The full mesh's density of states is within 3% of the converged one. The phonons' own mesh wasn't refined. At q = (0.5, 0, 0), q = (0.5, 0, 0.5), q = (0.5, 0.5, 0) and q = (0.5, 0.5, 0.5) in the reciprocal axes of the cell that is given, where a distortion would double the primitive cell, the phonons are merely interpolated, so an instability there could be missed."]}, "run_times": {"this_property": ["PBEsol single point (4 atoms, 144 k-points): 3 s on 4 vCPUs (AMD EPYC 9R45).", "PBEsol relaxation, 2 runs (4 atoms): 10 s (600 k-points, 6 steps) and 28 s (3,520 k-points, 5 steps) on 4 vCPUs (Intel Xeon 6975P-C).", "PBEsol+SOC DFPT electron–phonon coupling with its ground state, Boltzmann resistivity and Eliashberg equations (4 atoms, 648 k-points, 24-point q-mesh, 12,288-point fine k- and q-mesh): 47 min on 60 vCPUs (AMD EPYC).", "Together these used 47 vCPU-hours."]}}